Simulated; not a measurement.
{"formula": "Ba8PdIn2", "space_group": "C2/m", "property": "orbital make-up of the electronic states", "method": {"name": "r²SCAN, with Löwdin's projections of the states", "program": "our DFT code", "known_error": "In our tests on 61 crystals, our DFT code and VASP agreed within 0.05 eV on a centre and 1 point on a share nine times in ten, but another choice of orbitals often changes a share by 10 to 60% of itself, and typically moves a centre by 0.1 eV, or by 0.3 for an early metal's d and 0.7 for a metal's p."}, "notes": ["Our DFT code projects the states on free atoms' orbitals, made orthogonal by Löwdin's method, and our own script averages over energy, so counts and shares are approximate.", "A shell's centre is the mean energy of the middle 80% of its filled states, over all its element's atoms, and its marks are the means around their 10% and 90% points. Its count includes its share of the bonds, so a formally empty shell has one too.", "Energies are from the Fermi level, and states are counted down to −12 eV, or −17 for Ba 5p, In 5s and In 5p. A shell may have gaps between its marks, so its centre is a mean and needn't be a level. Weight in a distant band can pull a mark far out, and the centre too.", "Densities of states are of both spins, and are converged to about 5%, except beside narrow peaks and in dips. Those at the Fermi level are averaged over about 0.1 eV, so beside a steep edge they take in its tail.", "The rest of the states lies in shells that aren't named, such as most elements' outer s, or in no orbital, as between the atoms. Most metals' empty p shells aren't projected on, so their neighbours' counts and shares take in part of that weight.", "The empty d shell of Ba is projected on for the shares, and not for the counts.", "The d shell of Ba is wide enough to take in part of the neighbours' states, so its weight at the Fermi level can be too high.", "These states are calculated without spin–orbit coupling, which would split Ba 5p and In 5p."], "caution": "The crystal's structure or ground state is in some doubt; see the notes after the results.", "values": {"filled_shells": {"Ba 5p": {"electrons_per_atom": 6.0, "centre_eV": -14.46, "lower_mark_eV": -14.8, "upper_mark_eV": -14.1}, "Pd 4d": {"electrons_per_atom": 9.7, "centre_eV": -2.5, "lower_mark_eV": -2.6, "upper_mark_eV": -2.4}, "In 5s": {"electrons_per_atom": 1.7, "centre_eV": -4.85, "lower_mark_eV": -5.1, "upper_mark_eV": -4.0}, "In 5p": {"electrons_per_atom": 3.6, "centre_eV": -0.76, "lower_mark_eV": -2.6, "upper_mark_eV": -0.2}}, "states_at_the_fermi_level_per_eV_per_atom": 0.42, "mean_states_per_eV_per_atom_in_ranges_from_the_fermi_level": {"−1.5 to 0 eV": 0.96, "−0.3 to 0 eV": 0.82, "0 to 0.3 eV": 0.64, "0 to 1.5 eV": 1.2}, "shares_at_the_fermi_level_percent": {"Ba 5d": 66, "In 5p": 19, "Pd 4d": 1, "the rest": 14}, "states_at_the_fermi_level_per_eV_per_atom_of_its_element": {"Ba 5d": 0.37, "Pd 4d": 0.041, "In 5s": 0.009, "In 5p": 0.44}}, "structure": {"cell": {"a": 21.184, "b": 5.966, "c": 8.112, "beta": 107.53}, "sites": [["Ba", "4i", 0.0956, 0, 0.4148], ["Ba", "4i", 0.1531, 0, 0.9507], ["Ba", "4i", 0.2883, 0, 0.7072], ["Ba", "4i", 0.4723, 0, 0.2022], ["Pd", "2a", 0, 0, 0], ["In", "4i", 0.3172, 0, 0.2935]], "relaxed_in": "r²SCAN", "starting_structure": "a calculated one from the Alexandria database"}, "ground_state": {"method": "r²SCAN", "program": "our DFT code", "energy_above_hull_meV_per_atom": 42, "magnetic_order": "antiferromagnetic"}, "notes_on_the_results": {"notes": ["Within 1.5 eV of the Fermi level the density of states, per eV and atom and averaged over about 0.1 eV, is highest (1.99) at +1.45 eV. Within 1.5 eV of the Fermi level it is lowest (0.42) at the Fermi level.", "The remaining notes are on the crystal's structure and ground state.", "DFT often gives a metal weak moments that the real one lacks, so this one's may not be real."]}, "run_times": {"this_property": ["Our DFT code, r²SCAN single point with density of states, 4 runs (11 atoms, 180 k-points, 1,296-point k-mesh for the density of states, spin-polarised): 8.1 to 14 min each on 16 vCPUs (AMD EPYC), summing to 44 min.", "Of these, the runs added for the analysis of the shells (methods run: r²SCAN) used 6.7 vCPU-hours.", "Of these, the runs added for the analysis of the Fermi level (methods run: r²SCAN) used 5.0 vCPU-hours.", "A calculation may also rest on runs that weren't added for it."]}}